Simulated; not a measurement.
{"formula": "Ca2TaPt4Ga3", "space_group": "P-4m2", "property": "electric field gradients and quadrupole couplings", "method": {"name": "r²SCAN", "program": "dft", "known_error": "These runs use's own PAW data, which differ from the ground state's."}, "notes": ["The gradients are for atoms at rest. Vzz is the tensor's principal value of largest size. A coupling is the size of eQVzz/h, for the isotope's tabulated quadrupole moment Q (Stone, IAEA, INDC(NDS)-0833, 2021). A site's number counts its element's sites in the structure's order.", "Spin–orbit coupling is left out, which can move the gradients at and beside Ta and Pt. In our tests it moved some heavy elements' by next to nothing, and Bi's in Bi₂Se₃ by over half."], "caution": "Some of these results are doubtful; see the notes after them.", "structure": {"cell": {"a": 4.13, "c": 11.071}, "sites": [["Ca", "2g", 0, 0.5, 0.2586], ["Ta", "1a", 0, 0, 0], ["Pt", "1c", 0.5, 0.5, 0.5], ["Pt", "1d", 0, 0, 0.5], ["Pt", "2g", 0, 0.5, 0.8572], ["Ga", "1b", 0.5, 0.5, 0], ["Ga", "2g", 0, 0.5, 0.6321]], "relaxed_in": "r²SCAN", "starting_structure": "a calculated one from the Alexandria database"}, "values": {"sites": {"Ca": {"Vzz_1e21_V_per_m2": 0.82, "asymmetry": 0.63, "isotope": "43Ca", "quadrupole_coupling_size_MHz": 0.813, "highest_NQR_line_MHz": 0.167}, "Ta": {"Vzz_1e21_V_per_m2": 7.92, "asymmetry": 0.0, "isotope": "181Ta", "quadrupole_coupling_size_MHz": 607, "highest_NQR_line_MHz": 130}, "Pt1": {"Vzz_1e21_V_per_m2": 14.0, "asymmetry": 0.0, "Vzz_axis": "along c"}, "Pt2": {"Vzz_1e21_V_per_m2": 11.1, "asymmetry": 0.0, "Vzz_axis": "along c"}, "Pt3": {"Vzz_1e21_V_per_m2": 32.6, "asymmetry": 0.1, "Vzz_axis": "at right angles to c"}, "Ga1": {"Vzz_1e21_V_per_m2": 2.59, "asymmetry": 0.0, "isotope": "69Ga", "quadrupole_coupling_size_MHz": 10.7, "highest_NQR_line_MHz": 5.36}, "Ga2": {"Vzz_1e21_V_per_m2": -6.52, "asymmetry": 0.01, "isotope": "69Ga", "quadrupole_coupling_size_MHz": 27.0, "highest_NQR_line_MHz": 13.5}}}, "ground_state": {"method": "r²SCAN", "program": "dft", "energy_above_hull_meV_per_atom": 57, "magnetic_order": "none"}, "notes_on_the_results": {"notes": ["By Löwdin's projections in the DFT code, Pt1's d orbitals hold 9.00 electrons, and dxy + dx²−y² − (dxz + dyz)/2 − dz² is −0.09, with z along the axis of Vzz; Pt2's d orbitals hold 9.01 electrons, and dxy + dx²−y² − (dxz + dyz)/2 − dz² is −0.08, with z along the axis of Vzz; Pt3's d orbitals hold 8.91 electrons, and dxy + dx²−y² − (dxz + dyz)/2 − dz² is +0.09, with z along the axis of Vzz. These counts move charge from anions to cations, so they compare only between sites with like neighbours, and to about 0.03 electron. A positive imbalance makes Vzz more positive, but uneven p orbitals, which aren't counted, often outweigh it.", "The gradient at Pt1, Pt2 and Pt3 is what is left of large parts that cancel.", "At Ca, Ta, Ga1 and Ga2, a coarser mesh of k-points may change the gradient by up to a quarter, or by 0.04 × 10²¹ V/m² where it is small.", "We haven't compared a gradient at Pt1, Pt2 and Pt3 with measurement, so the known error doesn't cover it."]}, "run_times": {"this_property": ["r²SCAN single point with electric field gradients (10 atoms, 1,960 k-points): 2.4 min on 4 vCPUs (Intel Xeon).", "r²SCAN single point with electric field gradients on a coarser k-mesh as a check (10 atoms, 968 k-points): 2.0 min on 4 vCPUs (Intel Xeon).", "r²SCAN single point (10 atoms, 432 k-points): 44 s on 4 vCPUs (AMD EPYC).", "Together these used 20 vCPU-minutes."]}}